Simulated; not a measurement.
{"formula": "CaRhPdGe2", "space_group": "I-4m2", "property": "orbital make-up of the electronic states", "method": {"name": "r²SCAN, with Löwdin's projections of the states", "program": "our DFT code", "known_error": "In our tests on 61 crystals, our DFT code and VASP agreed within 0.05 eV on a centre and 1 point on a share nine times in ten, but another choice of orbitals often changes a share by 10 to 60% of itself, and typically moves a centre by 0.1 eV, or by 0.3 for an early metal's d and 0.7 for a metal's p."}, "notes": ["Our DFT code projects the states on free atoms' orbitals, made orthogonal by Löwdin's method, and our own script averages over energy, so counts and shares are approximate.", "A shell's centre is the mean energy of the middle 80% of its filled states, over all its element's atoms, and its marks are the means around their 10% and 90% points. Its count includes its share of the bonds, so a formally empty shell has one too.", "Energies are from the Fermi level, and states are counted down to −12 eV, or −17 for Ge 4s and Ge 4p. A shell may have gaps between its marks, so its centre is a mean and needn't be a level. Weight in a distant band can pull a mark far out, and the centre too.", "Densities of states are of both spins, and are converged to about 5%, except beside narrow peaks and in dips. Those at the Fermi level are averaged over about 0.1 eV, so beside a steep edge they take in its tail.", "The rest of the states lies in shells that aren't named, such as most elements' outer s, or in no orbital, as between the atoms. Most metals' empty p shells aren't projected on, so their neighbours' counts and shares take in part of that weight.", "The empty d shell of Ca is projected on for the shares, and not for the counts.", "The d shell of Ca is wide enough to take in part of the neighbours' states, so its weight at the Fermi level can be too high."], "values": {"filled_shells": {"Rh 4d": {"electrons_per_atom": 8.5, "centre_eV": -2.84, "lower_mark_eV": -4.9, "upper_mark_eV": -1.2}, "Pd 4d": {"electrons_per_atom": 9.3, "centre_eV": -3.96, "lower_mark_eV": -5.5, "upper_mark_eV": -2.2}, "Ge 4s": {"electrons_per_atom": 1.5, "centre_eV": -9.25, "lower_mark_eV": -10.9, "upper_mark_eV": -3.4}, "Ge 4p": {"electrons_per_atom": 3.1, "centre_eV": -3.61, "lower_mark_eV": -6.2, "upper_mark_eV": -0.8}}, "states_at_the_fermi_level_per_eV_per_atom": 0.53, "mean_states_per_eV_per_atom_in_ranges_from_the_fermi_level": {"−1.5 to 0 eV": 0.43, "−0.3 to 0 eV": 0.54, "0 to 0.3 eV": 0.51, "0 to 1.5 eV": 0.46}, "shares_at_the_fermi_level_percent": {"Ge 4p": 33, "Rh 4d": 29, "Pd 4d": 15, "Ca 3d": 13, "Ge 4s": 2, "the rest": 8}, "states_at_the_fermi_level_per_eV_per_atom_of_its_element": {"Ca 3d": 0.33, "Rh 4d": 0.77, "Pd 4d": 0.4, "Ge 4s": 0.032, "Ge 4p": 0.43}}, "structure": {"cell": {"a": 4.178, "c": 10.411}, "sites": [["Ca", "2a", 0, 0, 0], ["Rh", "2c", 0, 0.5, 0.25], ["Pd", "2d", 0, 0.5, 0.75], ["Ge", "4e", 0, 0, 0.3773]], "relaxed_in": "r²SCAN", "starting_structure": "a calculated one from the Alexandria database"}, "ground_state": {"method": "r²SCAN", "program": "our DFT code", "energy_above_hull_meV_per_atom": 31, "magnetic_order": "none"}, "notes_on_the_results": {"notes": ["Within 1.5 eV of the Fermi level the density of states, per eV and atom and averaged over about 0.1 eV, is highest (0.62) at +0.40 eV. It stays above half of that from −1.43 to +1.23 eV. Within 1.5 eV of the Fermi level it is lowest (0.29) at the upper end of that range."]}, "run_times": {"this_property": ["Our DFT code, r²SCAN single point with density of states, 2 runs (5 atoms, 9×9×9 k-mesh, 17×17×17 k-mesh for the density of states): 54 to 60 s each on 4 vCPUs (AMD EPYC).", "Of these, the runs added for the analysis of the shells (methods run: r²SCAN) used 4.0 vCPU-minutes.", "Of these, the runs added for the analysis of the Fermi level (methods run: r²SCAN) used 3.6 vCPU-minutes.", "A calculation may also rest on runs that weren't added for it."]}}